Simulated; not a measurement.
{"material": "I4/mmm NbPd₃(001) on I4₁md NbAs(001)", "family": "joints between two conductors", "design": {"substrate": "NbAs", "film": "NbPd3", "fit": 1}, "method": "One abrupt interface between two stoichiometric slabs in vacuum, at 0 K, with the film strained to the substrate. Indices are on the axes of each space group's standard setting. Each crystal was relaxed beforehand in r²SCAN+rVV10 in VASP. The learned potential PET-MAD ranked its faces and endings, and with D3 chose the arrangement, and but for magnetic metals and some other magnets set the film's thinning and inner displacements and each slab's far face, which DFT holds as they are. On earlier builds of our DFT code (PAW, 480 eV, dipole correction), r²SCAN+rVV10 first relaxed up to 6 Å on each side of the interface, and the same atoms of each slab alone, for up to three pairs of endings. The reported pair is the one that then had the highest work of separation less the cost of its two cuts, which is the potential's less what the bare slabs gain in DFT. The (001) of NbAs is cut with its metal outermost. Wherever its bare slab's outer plane isn't yet wholly of As, the method starts that slab again with its outer bilayer slid and turned over, so that each Nb lies over an atom of As in the next bilayer, and each As over one of Nb. The film is then joined to the substrate again. PET-MAD, with D3, tries 48 placings of the two relaxed slabs as rigid bodies, and r²SCAN+rVV10 relaxes the best. That cell ends 0.20 J/m² below the first, so it's reported, and its positions from the learned potential are that placing's. In the reported joined cell, NbAs's outer plane is wholly of As. The other bare slab is the search's own, and may not be its lowest.", "check_against_measurements": {"summary": "The works were compared with published values for 30 pairs. The 6 pairs of solid elements, whose values rest on estimated surface energies, were 0.27 J/m² off (root mean square), but the 24 of a metal on a carbide, nitride or boride, mostly measured as liquid drops and then raised by 28% (the median by which the solid metals' calculated surface energies exceed their liquids' measured surface tensions), were 1.3 J/m² too high on average, and their differences hardly beat predicting none (1.15 against 1.26 J/m²). The work functions of 41 faces, nearly all of elements, were 0.31 eV off, and 0.11 eV too low on average. Works between other compounds, and the distance, are unchecked. About a fifth of the library was added after this comparison: most of its magnets, ordered alloys and semimetals, every crystal of over 24 atoms, and those with Pr, Nd or a noble gas.", "properties": {"work of separation": {"bar": "missed, with an error in a change of 1.18 J/m², against a bar of 0.45 and 1.44 for predicting no change", "least_change_taken_as_resolved": "1.45 J/m²"}, "contact potential": {"bar": "missed, with an error in a change of 0.41 eV, against a bar of 0.30 and 0.82 for predicting no change", "least_change_taken_as_resolved": "0.45 eV"}}}, "warnings": ["Nothing tests how far the two crystals would react in time, or whether this interface could be grown. Other faces, endings or oxygen contents can give very different values."], "caution": "Some of these results are doubtful; see the notes after them.", "substrate": {"formula": "NbAs", "space_group": "I4_1md", "lattice_lengths_A": [3.454, 3.454, 11.718], "face": "(001)", "cells_in_the_ending": 1, "outer_planes_before_relaxing": "Nb, As at 1.0 Å, Nb at 2.9 Å", "on_the_relaxed_bare_face": "each element's outermost atom lies at a depth of 0.0 Å for As and 1.0 Å for Nb", "bare_work_function_eV": 4.43}, "film": {"formula": "NbPd3", "space_group": "I4/mmm", "lattice_lengths_A": [3.896, 3.896, 7.995], "face": "(001)", "cells_in_the_ending": 1, "outer_planes_before_relaxing": "NbPd, Pd₂ at 2.0 Å", "on_the_relaxed_bare_face": "each element's outermost atom lies at a depth of 0.0 Å for Pd and 0.1 Å for Nb", "note": "The lattice lengths are the unstrained crystal's, and the bare levels the strained film's.", "bare_work_function_eV": 4.8}, "fit": "4 cells of NbPd₃(001) on 5 of NbAs(001), with [010] along [2-10], in 59.6 Å² and 88 atoms; the film is strained by −0.9% and −0.9% in the plane and +1.0% along its normal", "values": {"work_of_separation_J_per_m2": 2.86, "shortest_distance_across_A": 2.44, "contact_potential_eV": 0.38}, "standard_errors": {}, "definitions": {"work_of_separation_J_per_m2": "The energy to part the interface into two relaxed slabs, with the film still strained.", "shortest_distance_across_A": "The shortest distance between an atom of the substrate and one of the film.", "contact_potential_eV": "The film's work function less the substrate's, on the bare faces that join."}, "search": ["the learned potential PET-MAD, with D3's dispersion, relaxed 32 placings of 2 pairs of endings, and has a work of separation of 4.83 J/m² for the first joined cell, against its own bare slabs", "NbAs ends, before relaxing and in one cell of its face, in Nb, As at 1.0 Å, Nb at 2.9 Å", "NbPd₃ ends, before relaxing and in one cell of its face, in NbPd, Pd₂ at 2.0 Å"], "other_endings": ["ranked 0.72 J/m² behind, before the first pair was started again, was the pair with NbPd₃ ending in Pd₂, NbPd at 2.0 Å", "only the first pair of endings was started again, so the others' values aren't given"], "bonding": "shortest distance across 2.44 Å (Pd–As, the film's atom first); contacts within 1.17 times their covalent radii and 0.7 Å of both atoms' shortest: Pd–As 6.7 per nm² at 2.44 Å, Nb–As 15.1 per nm² at 2.48–3.07 Å, Nb–Nb 1.7 per nm² at 2.99 Å", "structure": {"cell_A": [[3.454, 6.907, 0.0], [-6.907, 3.454, 0.0], [0.0, 0.0, 35.84]], "symbols": "As Nb As Nb As Nb As Nb As Nb As Nb As Nb As Nb As Nb As Nb As Nb As Nb As Nb As Nb As Nb As Nb As Nb As Nb As Nb As Nb Pd Pd Nb Pd Pd Pd Nb Pd Pd Pd Nb Pd Pd Pd Nb Pd Pd Pd Nb Pd Pd Pd Nb Pd Pd Pd Nb Pd Pd Pd Nb Pd Pd Pd Nb Pd Pd Pd Nb Pd Pd Pd Nb Pd Pd Pd Nb Pd", "substrate_atoms": 40, "positions_from_the_learned_potential_A": [[-1.73, 5.17, 7.06], [-3.45, 3.45, 7.99], [-3.45, 5.17, 9.98], [-1.73, 3.45, 10.96], [-3.45, 3.45, 12.89], [-1.73, 5.17, 13.83], [-1.73, 1.72, 16.64], [-3.45, 10.36, 15.64], [-1.73, 8.63, 7.06], [-3.45, 6.9, 7.99], [-3.45, 8.63, 9.98], [-1.73, 6.9, 10.96], [-3.45, 6.9, 12.89], [-1.73, 8.63, 13.83], [1.73, 5.18, 16.64], [-3.45, 6.9, 15.64], [-5.18, 5.17, 7.06], [-3.45, 10.35, 7.99], [0.0, 1.72, 9.98], [-5.18, 3.45, 10.96], [-3.45, 10.36, 12.89], [-5.18, 5.18, 13.83], [-1.73, 8.63, 16.64], [0.0, 3.45, 15.64], [1.72, 5.17, 7.06], [0.0, 3.45, 7.99], [0.0, 5.17, 9.98], [-5.18, 6.9, 10.96], [0.0, 3.45, 12.89], [1.73, 5.18, 13.83], [-1.73, 5.18, 16.64], [-3.45, 3.45, 15.64], [-1.73, 1.72, 7.06], [0.0, 6.9, 7.99], [0.0, 8.63, 9.98], [1.73, 6.9, 10.96], [0.0, 6.9, 12.89], [-1.73, 1.72, 13.83], [-5.18, 5.18, 16.64], [0.0, 6.9, 15.64], [0.01, 6.05, 28.78], [-0.85, 8.64, 28.78], [-1.72, 6.91, 26.9], [0.87, 7.78, 26.89], [-0.85, 8.64, 24.87], [0.01, 6.05, 24.87], [0.87, 7.78, 22.88], [-1.72, 6.91, 22.87], [0.01, 6.05, 20.83], [-0.85, 8.64, 20.83], [-1.72, 6.91, 18.88], [0.87, 7.78, 18.81], [-1.72, 2.6, 28.78], [-2.58, 5.19, 28.78], [-3.44, 3.46, 26.9], [-0.85, 4.33, 26.89], [-2.58, 5.19, 24.87], [-1.72, 2.6, 24.87], [-0.85, 4.32, 22.88], [-3.44, 3.46, 22.87], [-1.72, 2.6, 20.83], [-2.58, 5.19, 20.83], [-3.44, 3.46, 18.88], [-0.85, 4.32, 18.81], [-3.44, 7.78, 28.78], [2.6, 6.92, 28.78], [1.74, 5.19, 26.9], [-2.58, 9.51, 26.89], [2.6, 6.91, 24.87], [-3.44, 7.78, 24.87], [-2.58, 9.5, 22.88], [1.74, 5.19, 22.87], [-3.44, 7.78, 20.83], [2.6, 6.91, 20.83], [1.74, 5.19, 18.88], [-2.58, 9.5, 18.81], [-5.17, 4.33, 28.78], [0.87, 3.46, 28.78], [0.01, 1.73, 26.9], [-4.31, 6.05, 26.89], [0.87, 3.46, 24.87], [-5.17, 4.32, 24.87], [-4.31, 6.05, 22.88], [0.01, 1.73, 22.87], [-5.17, 4.32, 20.83], [0.87, 3.46, 20.83], [0.01, 1.73, 18.88], [-4.31, 6.05, 18.81]], "relaxed_positions_A": [[-1.73, 5.17, 7.06], [-3.45, 3.45, 7.99], [-3.45, 5.17, 9.98], [-1.73, 3.45, 10.96], [-3.45, 3.45, 12.88], [-1.72, 5.18, 13.83], [-1.77, 1.77, 16.66], [-3.43, 10.36, 15.71], [-1.73, 8.63, 7.06], [-3.45, 6.9, 7.99], [-3.45, 8.63, 9.98], [-1.73, 6.9, 10.96], [-3.45, 6.9, 12.9], [-1.73, 8.62, 13.83], [1.73, 5.18, 16.39], [-3.44, 6.87, 15.72], [-5.18, 5.17, 7.06], [-3.45, 10.35, 7.99], [0.0, 1.72, 9.98], [-5.18, 3.45, 10.96], [-3.45, 10.36, 12.9], [-5.18, 5.18, 13.84], [-1.68, 8.67, 16.66], [-0.02, 3.44, 15.71], [1.72, 5.17, 7.06], [0.0, 3.45, 7.99], [0.0, 5.17, 9.98], [-5.18, 6.9, 10.96], [-0.0, 3.45, 12.9], [1.73, 5.18, 13.77], [-1.77, 5.13, 16.66], [-3.45, 3.45, 15.61], [-1.73, 1.72, 7.06], [0.0, 6.9, 7.99], [0.0, 8.63, 9.98], [1.73, 6.9, 10.96], [0.0, 6.91, 12.9], [-1.72, 1.71, 13.84], [-5.13, 5.13, 16.66], [-0.01, 6.93, 15.72], [0.01, 6.04, 28.66], [-0.86, 8.64, 28.66], [-1.72, 6.91, 26.79], [0.87, 7.77, 26.78], [-0.86, 8.63, 24.75], [0.01, 6.04, 24.75], [0.86, 7.78, 22.76], [-1.72, 6.91, 22.75], [-0.02, 6.04, 20.76], [-0.86, 8.65, 20.7], [-1.72, 6.9, 18.69], [0.83, 7.67, 18.71], [-1.72, 2.59, 28.66], [-2.58, 5.18, 28.66], [-3.45, 3.45, 26.79], [-0.86, 4.32, 26.78], [-2.58, 5.18, 24.75], [-1.72, 2.59, 24.75], [-0.87, 4.31, 22.76], [-3.45, 3.45, 22.74], [-1.74, 2.58, 20.7], [-2.58, 5.16, 20.7], [-3.45, 3.45, 18.6], [-0.76, 4.27, 18.71], [-3.45, 7.77, 28.66], [2.6, 6.91, 28.66], [1.73, 5.18, 26.79], [-2.59, 9.5, 26.78], [2.6, 6.91, 24.75], [-3.45, 7.77, 24.75], [-2.58, 9.5, 22.76], [1.73, 5.18, 22.74], [-3.43, 7.77, 20.76], [2.6, 6.93, 20.76], [1.73, 5.18, 18.87], [-2.68, 9.54, 18.71], [-5.17, 4.32, 28.66], [0.87, 3.46, 28.66], [0.01, 1.73, 26.79], [-4.31, 6.04, 26.78], [0.87, 3.45, 24.75], [-5.18, 4.32, 24.75], [-4.31, 6.03, 22.76], [0.01, 1.73, 22.75], [-5.16, 4.32, 20.7], [0.86, 3.43, 20.76], [0.0, 1.73, 18.67], [-4.27, 6.14, 18.71]], "largest_force_eV_per_A": 0.044}, "notes_on_the_results": {"warnings": ["The joined cell has rearranged, moving an atom of Nb in NbAs by 2.1 Å, and another search could end elsewhere.", "Alone, the slab of NbAs has rearranged, moving an atom of Nb by 2.1 Å, much as in the joined cell. Its bare levels are that slab's, and the work is measured against it.", "The new slab is one more start, and not a search of the face's reconstructions, and the second joined cell is one more placing. A lower joined cell would have a higher work, and could have another line-up and dipole. The comparison with measurements had each search's own bare slabs and joined cell, so it doesn't test a work that is found this way.", "The pairs of endings were ranked before this one was started again, and another could come first if it were too. The standard errors don't allow for that, or for a tie between endings."]}, "run_times": ["structure search with the learned potential PET-MAD and D3 (88 atoms): 103 s on 16 vCPUs (AMD EPYC).", "r²SCAN+rVV10 relaxation of a slab in our DFT code, 5 runs (40 to 88 atoms): 28 to 166 s each on 16 vCPUs (AMD EPYC, Intel Xeon).", "r²SCAN+rVV10 single point of a slab in our DFT code, 5 runs (40 to 88 atoms): 23 to 162 s each on 16 vCPUs (AMD EPYC, Intel Xeon).", "r²SCAN+rVV10 single point of a slab in our DFT code, 5 runs (40 to 88 atoms): 27 to 209 s each on 8 vCPUs (AMD EPYC, Intel Xeon).", "r²SCAN+rVV10 relaxation of a slab in our DFT code, 2 runs (40 to 88 atoms): 48 to 190 s each on 8 vCPUs (AMD EPYC).", "search of a film's placings with the learned potential PET-MAD and D3 (88 atoms): 47 s on 16 vCPUs (Intel Xeon)."]}